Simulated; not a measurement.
{"formula": "C7H8FNO2S", "space_group": "P2_1/c", "property": "relaxed structure and formation energy", "method": {"name": "r²SCAN+rVV10", "program": "dft", "known_error": "On molecular and organic crystals with hydrogen in our tests, none with a Hubbard U, it put 14 formation energies 0.1 eV per atom below their measured enthalpies, and made volumes 5% too small, on average. Its competing phases and elements may have used any of our builds. Put on one zero, their energies agreed within 0.13 meV per atom in nine of ten, but about one magnetic run in fifty ended in another state."}, "notes": ["The hull is built from a list of measured and predicted phases of these elements, in the same method. Most of those were relaxed by a learned potential and then loosely by DFT, which in a few left the potential's cell as it was.", "The formation energy leaves out zero-point energy, which matters with so much hydrogen, and in our tests those of compounds rich in N–H bonds lay 0.06 to 0.19 eV per atom below their measured enthalpies.", "The cohesive energy is relative to free atoms, and not to free molecules.", "An organic compound can lie far above the hull and still keep, since its bonds change only over high barriers.", "The groups are judged by their atoms' distances, and leave out bonds to metals.", "A label such as C1 counts that element's sites, in the structure's order.", "The formation energy is relative to graphite, H₂ molecules, O₂ molecules, N₂ molecules, orthorhombic S₈ and F₂ molecules.", "Our list of phases has no other structure of this formula, so none was compared.", "In a crystal of molecules, the gap in r²SCAN+rVV10 was typically 35 to 45% narrower than by G₀W₀ in our tests."], "structure": {"cell": {"a": 16.285, "b": 4.982, "c": 9.811, "beta": 99.96}, "sites": [["C", "4e", 0.0797, -0.0001, 0.4065], ["C", "4e", 0.2791, 0.5435, 0.8719], ["C", "4e", 0.2999, 0.6901, -0.006], ["C", "4e", 0.3283, 0.1727, 0.3456], ["C", "4e", 0.3699, 0.6203, 0.09], ["C", "4e", 0.3973, 0.2474, 0.4415], ["C", "4e", 0.4161, 0.0999, 0.5623], ["H", "4e", 0.0254, 0.1305, 0.4011], ["H", "4e", 0.0621, 0.7113, 0.9058], ["H", "4e", 0.1254, 0.0482, 0.4981], ["H", "4e", 0.1936, 0.686, 0.2683], ["H", "4e", 0.2614, 0.6419, 0.5145], ["H", "4e", 0.3118, 0.2815, 0.2492], ["H", "4e", 0.3877, 0.7325, 0.1851], ["H", "4e", 0.4361, 0.0851, 0.9226], ["O", "4e", 0.0676, 0.5314, 0.6381], ["O", "4e", 0.1479, 0.1547, 0.7613], ["N", "4e", 0.2088, 0.6147, 0.7705], ["S", "4e", 0.1229, 0.0668, 0.258], ["F", "4e", 0.4822, 0.176, 0.6576]], "relaxed_in": "r²SCAN+rVV10", "before_relaxation": {"source": "a measured one from the Crystallography Open Database", "space_group": "P2_1/c", "cell": {"a": 17.272, "b": 5.059, "c": 10.14, "beta": 101.65}, "sites": [["C", "4e", 0.0825, 0.0142, 0.4135], ["C", "4e", 0.2729, 0.5529, 0.8838], ["C", "4e", 0.294, 0.6872, 0.005], ["C", "4e", 0.3209, 0.1538, 0.3523], ["C", "4e", 0.363, 0.6275, 0.0955], ["C", "4e", 0.3894, 0.2161, 0.4461], ["C", "4e", 0.4079, 0.0773, 0.5645], ["H", "4e", 0.0303, 0.088, 0.399], ["H", "4e", 0.08, 0.6721, 0.9302], ["H", "4e", 0.1152, 0.0981, 0.4898], ["H", "4e", 0.183, 0.729, 0.294], ["H", "4e", 0.2612, 0.6801, 0.5258], ["H", "4e", 0.3073, 0.2459, 0.2716], ["H", "4e", 0.3784, 0.7233, 0.1748], ["H", "4e", 0.4224, 0.149, 0.9283], ["O", "4e", 0.0695, 0.5318, 0.6535], ["O", "4e", 0.1484, 0.1644, 0.7684], ["N", "4e", 0.2032, 0.6189, 0.7855], ["S", "4e", 0.1231, 0.0664, 0.2695], ["F", "4e", 0.4756, 0.1488, 0.6532]]}}, "values": {"formation_energy_eV_per_atom": -0.338, "energy_above_hull_meV_per_atom": 271, "cohesive_energy_eV_per_atom": 4.69, "band_gap_eV": 3.99, "gap_is_direct": true, "least_direct_gap_eV": 3.99, "density_g_per_cm3": 1.6, "volume_Å3_per_atom": 9.8, "magnetic_order": "none", "covalent_groups_of_non_metals_per_formula_unit": {"C7H8FNO2S": 1}, "dimensions_of_bonding": 0, "is_polar": false, "nearest_neighbours_Å": {"H–N": 1.02, "C–H": 1.08, "C–F": 1.35, "C–C": 1.38, "O–S": 1.44}, "neighbours": {"C1": "3 H at 1.09 Å and 1 S at 1.76 Å", "C2": "2 C at 1.39 Å and 1 N at 1.43 Å", "C3, C4, C5 and C6": "1 H at 1.08 Å and 2 C at 1.38 to 1.39 Å (C–C–C 118 to 120°)", "C7": "1 F at 1.35 Å and 2 C at 1.38 Å", "H1, H2, H3, H5, H6, H7 and H8": "1 C at 1.08 to 1.09 Å", "H4": "1 N at 1.02 Å, facing 1 O at 1.85 Å (N–H···O 170°)", "O1 and O2": "1 S at 1.44 to 1.45 Å", "N": "1 H at 1.02 Å, 1 C at 1.43 Å and 1 S at 1.65 Å (C–N–S 119°)", "S": "2 O at 1.44 and 1.45 Å (119° apart), 1 N at 1.65 Å and 1 C at 1.76 Å", "F": "1 C at 1.35 Å"}, "lowest_mixture_of_other_formulas": [{"formula": "C", "share_of_atoms": 0.35}, {"formula": "H2O", "space_group": "R-3", "share_of_atoms": 0.3, "formation_energy_eV_per_atom": -1.067, "structure_is_from": "the Materials Project"}, {"formula": "NH4F", "space_group": "P-43m", "share_of_atoms": 0.3, "formation_energy_eV_per_atom": -0.962, "structure_is_from": "our own calculations"}, {"formula": "S", "share_of_atoms": 0.05}], "energy_above_that_mixture_meV_per_atom": 271}, "measured": ["Measured at 301 K: a = 17.272 Å, b = 5.059 Å, c = 10.140 Å and β = 101.65° (Acta Crystallographica E, 2007; COD 2213476). The relaxed volume is 9.7% smaller. In the measured cell, the relaxed fractional coordinates put every atom but H within 0.22 Å of its measured place, and every H within 0.42 Å. A measured place of H is often rough, above all where it was found with X-rays, which hardly see H and put it too near the atom that it is bonded to."], "notes_on_the_results": {"notes": ["DFT reaches this structure both by itself and after a learned potential has taken the relaxation's first steps. No distortion of lower symmetry was looked for, except any that an order of spins or orbitals brings, so the crystal may be unstable against one.", "Its volume ends 10% smaller than in the measured structure from which it began. The calculation leaves out thermal and zero-point expansion.", "The strongest bonds, judged by their lengths, form separate C₇H₈O₂NSF groups, and the shortest contact between those is H–O at 1.85 Å. Between atoms other than H it is O–N at 2.86 Å.", "The NH₄F in the mixture lies 11 meV per atom below a measured form, which is in space group P6_3mc (COD 2107259).", "No moments survive from a start with parallel spins.", "The band gap is direct, at Γ. The conduction bands are as low at the zone-boundary point k = (0.5, 0, 0), to within 0.01 eV. Here k is in the reciprocal axes of the conventional cell."]}, "run_times": {"relaxation_and_ground_state": ["The learned potential PET-MAD, first guess at the structure, which DFT may not use (80 atoms): 50 s on 4 vCPUs (AMD EPYC).", "r²SCAN+rVV10 single point, 2 runs (80 atoms, 12 k-points, spin-polarised): 27 to 42 s each on 16 vCPUs (Intel Xeon).", "r²SCAN+rVV10 relaxation, 4 runs (80 atoms): from 14 s (48 k-points, 2 steps) to 25 s (8 k-points, 10 steps) on 16 vCPUs, summing to 87 s.", "r²SCAN+rVV10 single point with band energies, 2 runs (80 atoms, 12 k-points): 9 s (bands at 10 k-points) and 54 s (bands at 44 k-points) on 16 vCPUs (AMD EPYC).", "Together these used 62 vCPU-minutes."]}}